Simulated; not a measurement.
{"material": "amorphous Ge₁₇In₁₂Te₇₁", "nominal_atomic_percent": {"Ge": 17.0, "In": 12.0, "Te": 71.0}, "how_its_cells_were_made": "A learned potential (a NEP) cooled 6 melts of about 100 atoms (starting temperature 1200 K) at 0.7 K/ps, under 0.3 GPa, and another, PET-MAD, annealed them. VASP, in r²SCAN+rVV10 without spin, then relaxed each glass's atoms and volume at 0 K. The melts were cooled under a load, which was chosen to bring six trial glasses near their measured densities. So fast a quench leaves more disorder than a real glass has, and the composition may really crystallise or unmix.", "cell": "Number 1 of 6. One cell's values scatter about the glass's.", "atoms_in_the_cell": {"Ge": 17, "In": 12, "Te": 71}, "structure": {"method": "A learned potential's quench, last relaxed in r²SCAN+rVV10 by our DFT code.", "cubic_cell_side_angstrom": 15.051, "positions_angstrom": {"Ge": [[4.06, 13.37, 13.96], [4.18, 6.52, 4.3], [0.63, 3.41, 0.68], [1.97, 8.68, 7.08], [11.8, 1.53, 4.63], [9.9, 10.28, 5.08], [14.69, 14.6, 1.45], [4.84, 9.12, 14.52], [13.39, 11.47, 1.72], [4.08, 1.39, 7.65], [4.49, 1.21, 1.28], [7.84, 11.75, 4.88], [2.06, 0.46, 1.16], [4.85, 3.74, 1.5], [4.36, 11.29, 3.68], [12.66, 14.83, 7.77], [10.77, 14.14, 4.8]], "In": [[14.94, 2.71, 7.62], [10.58, 0.11, 1.1], [2.99, 10.74, 11.22], [4.3, 7.23, 11.47], [0.55, 8.51, 3.53], [3.63, 4.63, 8.81], [7.38, 10.09, 10.77], [13.39, 8.07, 0.34], [11.33, 6.71, 3.49], [7.43, 8.92, 2.41], [14.4, 3.15, 11.42], [11.66, 4.92, 14.38]], "Te": [[13.52, 5.65, 1.76], [3.55, 13.97, 4.46], [5.68, 11.39, 13.42], [6.61, 2.13, 7.12], [10.79, 1.57, 7.33], [12.96, 8.63, 7.18], [5.61, 0.43, 14.05], [1.48, 2.26, 3.04], [9.63, 3.1, 3.94], [1.77, 10.46, 5.18], [9.63, 5.08, 12.02], [4.14, 4.56, 13.12], [1.8, 6.37, 10.06], [8.6, 8.22, 8.92], [14.77, 12.94, 3.49], [8.52, 2.31, 13.32], [12.85, 1.5, 2.06], [11.23, 9.65, 1.26], [2.51, 3.34, 6.51], [7.09, 4.86, 7.27], [0.11, 6.87, 6.87], [9.09, 7.9, 0.21], [6.76, 12.69, 9.69], [6.51, 4.76, 14.74], [12.09, 12.57, 6.52], [1.02, 10.43, 8.99], [10.39, 0.11, 13.32], [13.42, 13.15, 14.67], [8.91, 14.39, 9.76], [12.88, 9.04, 4.4], [5.67, 10.98, 6.13], [4.27, 7.25, 6.91], [10.62, 3.3, 9.74], [2.81, 5.28, 0.66], [2.72, 12.85, 1.09], [8.67, 7.9, 4.73], [8.32, 1.66, 1.87], [14.66, 0.26, 6.24], [10.65, 12.81, 2.58], [5.47, 4.24, 4.0], [7.02, 11.72, 2.35], [9.57, 10.8, 12.66], [13.83, 10.99, 12.27], [8.32, 13.18, 13.73], [13.15, 14.82, 10.27], [0.88, 1.14, 10.04], [11.63, 12.29, 11.24], [8.34, 14.18, 5.75], [13.51, 3.7, 5.07], [1.17, 5.09, 12.42], [6.22, 5.18, 9.9], [10.62, 7.62, 11.01], [0.49, 9.73, 0.98], [9.58, 5.4, 1.48], [7.84, 1.77, 10.49], [4.8, 9.46, 9.53], [2.5, 13.38, 11.88], [2.47, 8.75, 13.19], [13.23, 4.54, 9.25], [3.63, 2.09, 10.25], [4.69, 8.19, 2.31], [10.17, 10.4, 7.8], [11.35, 5.13, 5.88], [1.6, 1.53, 13.91], [12.87, 2.47, 13.64], [1.71, 5.89, 3.55], [14.24, 8.9, 10.43], [6.7, 8.02, 12.85], [5.91, 0.26, 3.28], [4.66, 13.73, 7.02], [12.97, 6.98, 12.89]]}}, "density": {"method": "The volume that VASP's r²SCAN+rVV10 gave after the learned potential's quench.", "known_error": "It was about 4% under the measured density in 32 chalcogenide glasses and films.", "g_per_cm3": 5.68}, "thermal_conductivity": {"method": "Calculated by the harmonic theory of Allen and Feldman, in r²SCAN+rVV10 without spin, by our plane-wave PAW DFT code. That relaxed the cell's atoms again at its volume, to 0.003 eV/Å, and found its force constants by perturbation theory, at 300 eV and Γ. They were interpolated to 4×4×4 wavevectors. The long-ranged forces of the Born charges are left out in this cell, where the filled and empty levels at that k-point, which may be a defect's, lie within 0.5 eV, and the levels there are smeared by 0.05 eV. A mode's diffusivity sums its couplings to the others by the heat flux, and we gave that sum's delta function a Gaussian's standard deviation of 0.28 meV, which is four spacings of the lower half of the modes. The modes have Bose–Einstein statistics, and the structure is frozen at every temperature. Anharmonicity, the long free paths of sound waves, any electrons' heat and a film's interfaces are left out.", "known_error": "It usually reads low, and it failed its check on changes. For about 35 chalcogenide glasses and films at room temperature, it gave a median of about 0.75 of the measured value, and 0.6 to 1.15 for eight in ten. Most bulk selenides read about 0.7, as did Ge₂Sb₂Te₅, the best-measured film, while one laboratory's films and two Te-rich glasses mostly read high. It followed the changes among bulk Ge–Ga–Se glasses, but among like tellurides it did worse than assuming none. Other temperatures are unchecked, and many such glasses soften or crystallise below 600 K.", "cautions": ["Some of these results are doubtful; see the notes after them."], "at_300_k_w_per_m_k": 0.144, "along_x_y_and_z_at_300_k_w_per_m_k": [0.137, 0.148, 0.147], "by_temperature_w_per_m_k": {"100 K": 0.136, "150 K": 0.141, "200 K": 0.143, "250 K": 0.144, "300 K": 0.144, "400 K": 0.145, "500 K": 0.145, "600 K": 0.145}, "notes_on_the_results": {"cautions": ["In this cell, some interpolated modes away from Γ are imaginary, and are left out."]}}, "run_times": ["r²SCAN+rVV10 relaxation, perturbation theory and Allen–Feldman sums in our DFT code (100 atoms): 2,693 s on 16 vCPUs (AMD EPYC)."]}